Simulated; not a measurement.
{"layers_of": "CH3", "formula": "CH3", "series": "Only the coverage changes.", "face": "Mo₅Si₃(110)", "about": "Part of a network of reactions for the thermal atomic layer deposition of Mo5Si3 on itself. The slab was cut from the crystal at rev-vdW-DF2's lattice (a = 9.661, c = 4.905 Å), and is 6.8 Å thick, with its lowest 39% of atoms held and Si outermost. In rev-vdW-DF2 it had the lowest surface energy of 18 endings of 3 low-index faces that aren't polar, each in its smallest cell, at chemical potentials midway between those of the film's equilibria with its two neighbouring solids. In rev-vdW-DF2's tests of this slab with Cl, CO and an adatom, a finer k-mesh than the energies' moved an energy of adsorption by up to 0.01 eV (0.7%), a wider cell (where the site was the same) by 0.010 eV (0.5%), and more held layers by 0.11 eV (5.8%), where the percentages are of those energies' mean size.", "method": "Plane-wave PAW DFT in our DFT code. rev-vdW-DF2 made the structures and vibrations, from starts that learned potentials proposed, and r²SCAN+rVV10, optB88-vdW and RPBE are single points on those structures. optB88-vdW is close kin to rev-vdW-DF2, so their agreement shows little. RPBE has no dispersion, so it binds large fragments too weakly, to the slab and to each other. A star marks what is adsorbed. Energies are electronic, with no zero-point energy unless they say so. PET-MAD ran with D3 dispersion. The slab is Mo30Si24, with its lowest 21 atoms held, in a cell of 1.01 nm² by 22.5 Å, with a dipole correction. Its k-mesh is 2×2 shifted for structures and 3×3 for energies, which are extrapolated from a Gaussian smearing of 0.2 eV. Each energy had a search for lower electronic states. rev-vdW-DF2's also tested for a magnet, and the other methods have spin only where it found one. Each layer is the lowest that was found with every copy whole and touching the slab, and with no atom of the slab over about 1.8 Å from its site. It has to repeat with the cell, so an order that doesn't fit is missed. Copies may not come within bonding distance, of about 1.25 single bonds, except by metal, Si or B atoms, or as bare P. Nothing here tests a layer against breaking up, or against a compound of the film.", "known_errors": ["Against 9 binding energies of H, O and small molecules on Ru, Rh and Ir, derived from measurements, the mean absolute error was 0.33 eV (29% of the mean size) in rev-vdW-DF2, 0.49 (43%) in r²SCAN+rVV10, 0.33 (29%) in optB88-vdW and 0.29 (25%) in RPBE. In rev-vdW-DF2, all of them were too strong. RPBE's error is mostly that of NH₃ and two alkanes, which it binds too weakly or not at all. In rev-vdW-DF2, 7 differences between them of over 0.2 eV (0.61 on average) were 25% off, and 100% had the right sign. So rev-vdW-DF2 missed our pass mark (0.2 eV and 25%, with differences under 50% off and 85% right in sign). Trends between faces are barely tested. No measured case had a halogen, a precursor or a large ligand, or was on Mo or a compound.", "Against the 7 densest layers seen in vacuum on Ru and Rh, the mean absolute error was 0.10 of a layer (17% of the mean size) in rev-vdW-DF2, 0.14 (23%) in r²SCAN+rVV10, 0.10 (17%) in optB88-vdW and 0.08 (14%) in RPBE. Ours end where one more molecule binds by under 30 kT, partly at assumed temperatures, and Cl's and Br's were 56% and 31% too dense in rev-vdW-DF2, though slow sticking may limit the measured ones. Against 2 measured falls of binding with coverage on Ru, the mean absolute error was 0.18 eV (41% of the mean size) in rev-vdW-DF2, 0.15 (34%) in r²SCAN+rVV10, 0.18 (40%) in optB88-vdW and 0.07 (16%) in RPBE. So rev-vdW-DF2 met our pass mark (20% in the layers, and 0.2 eV and 50% in the falls). No measured case was of a large ligand, or on Mo or a compound.", "For 42 random fragments and faces, a search twice as long from another seed differed by 0.010 eV a copy on average over 216 counts (4% of their mean change with coverage), and 0.24 at worst, where no atom of the slab had moved by over 0.8 Å. Where one had, it was 0.037 eV a copy on average over 69 counts (11% of their mean change with coverage), and 0.23 at worst.", "In 54 random cases with no spin in the narrower cells, VASP's r²SCAN+rVV10 gave the changes in a copy's mean energy with coverage within 0.011 eV of this program's on average (2.4% of their mean size), and 0.05 eV at worst."], "search": "At each count the learned potential PET-MAD began 48 to 96 relaxations, of ordered and random arrangements and of changes to the lowest. Another learned potential also ranked the lowest, with short anneals. DFT relaxed up to 5 of each count, and a lower one may exist.", "reaction": "CH3(g) → CH3*", "how_to_read": "A further copy's energy is the mean for those added since the row before. Structures have z from the clean slab's highest atom, and leave out H. Distances between copies leave out H. Only the last listed copy vibrates, with everything else still, and it needn't be a typical one.", "clean_face_in_rev-vdW-DF2": {"sides_Å": [[10.04, 0.0], [-0.74, 10.01]], "repeats_of_its_smallest_cell": 3, "work_function_eV": 4.92, "highest_atoms_Å": "Mo 1.76 9.10 -2.03; Mo 5.35 5.76 -2.03; Mo 8.95 2.43 -2.03; Mo 5.74 2.58 -2.03; Mo 8.59 9.25 -2.03; Mo 2.15 5.92 -2.03; Si 4.12 0.83 -0.90; Si 6.97 7.51 -0.90; Si 0.53 4.17 -0.90; Mo 3.24 3.49 -1.02; Mo 6.84 0.16 -1.02; Mo -0.35 6.83 -1.02; Mo 1.40 1.51 -1.02; Mo 4.26 8.19 -1.02; Mo 7.85 4.85 -1.02; Si 0.16 9.18 0.00; Si 3.75 5.84 0.00; Si 7.34 2.50 0.00; Si 1.95 7.51 0.00; Si 5.55 4.17 0.00; Si 9.14 0.83 0.00"}, "layers": [{"copies": 1, "per_nm²": 1.0, "each_further_copy_eV": {"rev-vdW-DF2": -2.36, "r²SCAN+rVV10": -2.26, "optB88-vdW": -2.3, "RPBE": -1.79, "range": "0.57 eV, 26% of their mean size (0.10 eV without RPBE)", "signs": "agree"}, "in_rev-vdW-DF2": {"copies_by_their_bonds": {"C to 2 Mo; H to 1 Mo": 1}, "bonds_to_the_slab_Å": {"C–Mo": "2.24 to 2.40", "H–Mo": "2.05"}, "mean_bader_charge_e": -0.4, "work_function_eV": 4.71, "largest_move_of_a_slab_atom_Å": 0.15, "the_last_copy's_wavenumbers_cm-1": "158 290 300 427 652 690 1265 1270 1418 2537 2952 3022", "structure_Å": "C 6.02 -0.73 1.05"}}, {"copies": 3, "per_nm²": 3.0, "each_further_copy_eV": {"rev-vdW-DF2": -2.35, "r²SCAN+rVV10": -2.25, "optB88-vdW": -2.32, "RPBE": -1.93, "range": "0.42 eV, 19% of their mean size (0.10 eV without RPBE)", "signs": "agree"}, "mean_of_all_copies_eV": {"rev-vdW-DF2": -2.36, "r²SCAN+rVV10": -2.25, "optB88-vdW": -2.31, "RPBE": -1.88}, "in_rev-vdW-DF2": {"copies_by_their_bonds": {"C to 1 Si": 2, "C to 2 Mo; H to 1 Mo": 1}, "bonds_to_the_slab_Å": {"C–Mo": "2.24 to 2.42", "C–Si": "1.92", "H–Mo": "2.04"}, "to_the_nearest_other_copy_Å": "3.69 to 3.99", "mean_bader_charge_e": -0.55, "work_function_eV": 4.29, "largest_move_of_a_slab_atom_Å": 0.14, "the_last_copy_is_bonded": "C to 1 Si", "the_last_copy's_wavenumbers_cm-1": "77 112 175 515 729 766 1214 1386 1396 2929 3006 3024", "structure_Å": "C 8.92 5.93 1.01; C 2.02 7.56 2.06; C 7.31 2.43 2.05"}}, {"copies": 6, "per_nm²": 6.0, "each_further_copy_eV": {"rev-vdW-DF2": -2.32, "r²SCAN+rVV10": -2.2, "optB88-vdW": -2.28, "RPBE": -1.75, "range": "0.57 eV, 27% of their mean size (0.12 eV without RPBE)", "signs": "agree"}, "mean_of_all_copies_eV": {"rev-vdW-DF2": -2.34, "r²SCAN+rVV10": -2.23, "optB88-vdW": -2.3, "RPBE": -1.82}, "in_rev-vdW-DF2": {"copies_by_their_bonds": {"C to 1 Si": 3, "C to 2 Mo; H to 1 Mo": 3}, "bonds_to_the_slab_Å": {"C–Mo": "2.25 to 2.43", "C–Si": "1.92", "H–Mo": "2.05"}, "to_the_nearest_other_copy_Å": "3.67 to 3.68", "mean_bader_charge_e": -0.53, "work_function_eV": 3.98, "largest_move_of_a_slab_atom_Å": 0.17, "the_last_copy_is_bonded": "C to 1 Si", "the_last_copy's_wavenumbers_cm-1": "75 140 181 510 718 764 1207 1391 1395 2920 2992 3020", "structure_Å": "C 1.97 7.57 2.09; C 8.90 5.94 1.01; C 5.57 4.23 2.09; C 2.46 2.60 1.01; C 5.31 9.27 1.01; C 9.16 0.90 2.09"}}, {"copies": 7, "per_nm²": 7.0, "each_further_copy_eV": {"rev-vdW-DF2": -1.92, "r²SCAN+rVV10": -1.83, "optB88-vdW": -1.89, "RPBE": -1.27, "range": "0.65 eV, 38% of their mean size (0.09 eV without RPBE)", "signs": "agree"}, "mean_of_all_copies_eV": {"rev-vdW-DF2": -2.28, "r²SCAN+rVV10": -2.17, "optB88-vdW": -2.24, "RPBE": -1.74}, "in_rev-vdW-DF2": {"copies_by_their_bonds": {"C to 1 Si": 4, "C to 2 Mo; H to 1 Mo": 3}, "bonds_to_the_slab_Å": {"C–Mo": "2.24 to 2.44", "C–Si": "1.93 to 1.94", "H–Mo": "2.00 to 2.05"}, "to_the_nearest_other_copy_Å": "3.06 to 3.84", "mean_bader_charge_e": -0.54, "work_function_eV": 3.82, "largest_move_of_a_slab_atom_Å": 0.2, "the_last_copy_is_bonded": "C to 2 Mo; H to 1 Mo", "the_last_copy's_wavenumbers_cm-1": "168 308 377 433 682 710 1265 1294 1451 2413 2940 3007", "structure_Å": "C 0.27 9.01 2.08; C 8.65 5.71 1.01; C 9.13 1.39 2.03; C 5.61 3.69 2.05; C 5.29 9.30 1.02; C 3.63 6.02 2.09; C 2.45 2.63 0.97"}}, {"copies": 9, "per_nm²": 9.0, "each_further_copy_eV": {"rev-vdW-DF2": -1.71, "r²SCAN+rVV10": -1.62, "optB88-vdW": -1.68, "RPBE": -0.9, "range": "0.81 eV, 55% of their mean size (0.09 eV without RPBE)", "signs": "agree"}, "mean_of_all_copies_eV": {"rev-vdW-DF2": -2.15, "r²SCAN+rVV10": -2.05, "optB88-vdW": -2.12, "RPBE": -1.55}, "in_rev-vdW-DF2": {"copies_by_their_bonds": {"C to 1 Si": 6, "C to 2 Mo; H to 1 Mo": 3}, "bonds_to_the_slab_Å": {"C–Mo": "2.24 to 2.41", "C–Si": "1.94 to 1.95", "H–Mo": "1.99"}, "to_the_nearest_other_copy_Å": "2.92 to 3.25", "mean_bader_charge_e": -0.56, "work_function_eV": 3.76, "largest_move_of_a_slab_atom_Å": 0.25, "the_last_copy_is_bonded": "C to 1 Si", "the_last_copy's_wavenumbers_cm-1": "222 293 410 483 747 752 1208 1404 1428 2955 3044 3074", "structure_Å": "C 5.24 8.93 0.93; C 2.39 2.25 0.93; C 6.56 2.07 1.94; C 8.83 5.59 0.93; C 9.44 1.56 1.99; C 5.85 4.90 1.99; C -0.64 8.74 1.94; C 2.96 5.40 1.94; C 2.25 8.23 1.99"}}, {"copies": 10, "per_nm²": 9.9, "each_further_copy_eV": {"rev-vdW-DF2": -0.69, "r²SCAN+rVV10": -0.57, "optB88-vdW": -0.65, "RPBE": 0.26, "range": "0.95 eV, 175% of their mean size (0.12 eV without RPBE)", "signs": "differ, but only by RPBE's"}, "mean_of_all_copies_eV": {"rev-vdW-DF2": -2.01, "r²SCAN+rVV10": -1.9, "optB88-vdW": -1.97, "RPBE": -1.37}, "in_rev-vdW-DF2": {"copies_by_their_bonds": {"C to 1 Si": 7, "C to 2 Mo; H to 1 Mo": 3}, "bonds_to_the_slab_Å": {"C–Mo": "2.22 to 2.45", "C–Si": "1.93 to 1.95", "H–Mo": "1.94 to 2.01"}, "to_the_nearest_other_copy_Å": "2.81 to 3.20", "mean_bader_charge_e": -0.57, "work_function_eV": 3.74, "largest_move_of_a_slab_atom_Å": 0.28, "the_last_copy_is_bonded": "C to 1 Si", "the_last_copy's_wavenumbers_cm-1": "257 315 443 478 747 756 1213 1411 1431 2972 3056 3097", "structure_Å": "C 5.27 8.91 0.92; C 2.63 1.97 0.91; C 6.52 1.99 1.89; C 0.55 4.27 1.23; C 8.32 6.06 0.78; C 9.33 1.38 2.06; C 5.95 4.78 2.00; C -0.50 8.73 1.97; C 3.25 5.55 2.05; C 2.32 8.25 1.96"}}, {"copies": 11, "per_nm²": 10.9, "each_further_copy_eV": {"rev-vdW-DF2": 0.2, "r²SCAN+rVV10": 0.33, "optB88-vdW": 0.32, "RPBE": 1.24, "range": "1.04 eV, 199% of their mean size (0.13 eV without RPBE)", "signs": "agree"}, "mean_of_all_copies_eV": {"rev-vdW-DF2": -1.81, "r²SCAN+rVV10": -1.7, "optB88-vdW": -1.76, "RPBE": -1.13}, "in_rev-vdW-DF2": {"copies_by_their_bonds": {"C to 1 Si": 8, "C to 2 Mo; H to 1 Mo": 2, "C to 2 Mo and 1 Si; H to 1 Mo (×2)": 1}, "bonds_to_the_slab_Å": {"C–Mo": "2.16 to 2.49", "C–Si": "1.93 to 1.99", "H–Mo": "1.95 to 2.04"}, "to_the_nearest_other_copy_Å": "2.77 to 3.01", "mean_bader_charge_e": -0.6, "work_function_eV": 3.61, "largest_move_of_a_slab_atom_Å": 0.26, "the_last_copy_is_bonded": "C to 1 Si", "the_last_copy's_wavenumbers_cm-1": "329 360 499 532 670 808 1192 1406 1471 3029 3108 3198", "structure_Å": "C 5.37 9.35 0.83; C 0.49 9.41 2.05; C 2.07 3.06 0.94; C 5.26 3.60 2.02; C 1.55 6.82 1.90; C 4.29 6.26 2.03; C 8.00 3.02 1.91; C 8.67 0.33 2.03; C 7.33 7.09 1.24; C 9.56 5.12 0.44; C 3.74 0.74 1.12"}}, {"copies": 12, "per_nm²": 11.9, "each_further_copy_eV": {"rev-vdW-DF2": 0.69, "r²SCAN+rVV10": 0.94, "optB88-vdW": 0.7, "RPBE": 1.57, "range": "0.88 eV, 90% of their mean size (0.25 eV without RPBE)", "signs": "agree"}, "mean_of_all_copies_eV": {"rev-vdW-DF2": -1.6, "r²SCAN+rVV10": -1.48, "optB88-vdW": -1.56, "RPBE": -0.91}, "in_rev-vdW-DF2": {"copies_by_their_bonds": {"C to 1 Si": 8, "C to 2 Mo; H to 1 Mo": 2, "C to 1 Mo and 1 Si; H to 1 Mo": 1, "C to 1 Mo": 1}, "bonds_to_the_slab_Å": {"C–Mo": "2.15 to 2.48", "C–Si": "1.93 to 1.99", "H–Mo": "1.90 to 1.95"}, "to_the_nearest_other_copy_Å": "2.69 to 2.94", "mean_bader_charge_e": -0.58, "work_function_eV": 3.75, "largest_move_of_a_slab_atom_Å": 0.66, "the_last_copy_is_bonded": "C to 1 Si", "the_last_copy's_wavenumbers_cm-1": "329 363 435 454 742 793 1235 1428 1448 2991 3061 3103", "structure_Å": "C 4.50 3.08 0.99; C 4.56 9.56 0.77; C 8.66 5.58 0.79; C 6.76 7.88 1.11; C 0.95 4.14 1.22; C 2.18 1.27 1.25; C 3.45 5.67 1.99; C -0.43 8.58 2.04; C 2.30 8.14 1.99; C 6.95 2.26 2.10; C 9.40 1.15 2.05; C 6.19 5.04 2.38"}}, {"copies": 14, "per_nm²": 13.9, "mean_of_all_copies_eV": {"rev-vdW-DF2": -1.17, "r²SCAN+rVV10": -1.03, "optB88-vdW": -1.13, "RPBE": -0.46}, "in_rev-vdW-DF2": {"copies_by_their_bonds": {"C to 1 Si": 8, "C to 1 Mo and 1 Si; H to 1 Mo": 2, "C to 1 Mo": 2, "C to 2 Mo; H to 1 Mo": 1, "C to 2 Mo and 1 Si; H to 1 Mo (×2)": 1}, "bonds_to_the_slab_Å": {"C–Mo": "2.19 to 2.56", "C–Si": "1.88 to 2.02", "H–Mo": "1.83 to 1.95"}, "to_the_nearest_other_copy_Å": "2.62 to 2.93", "mean_bader_charge_e": -0.6, "work_function_eV": 3.7, "largest_move_of_a_slab_atom_Å": 1.25, "the_last_copy_is_bonded": "C to 1 Si", "the_last_copy's_wavenumbers_cm-1": "311 354 411 465 733 759 1233 1435 1444 3090 3152 3169", "structure_Å": "C 4.60 6.99 1.04; C 0.10 5.80 1.45; C 2.09 2.86 0.73; C 0.84 9.91 1.78; C -1.24 8.16 2.72; C 6.35 2.05 2.51; C 8.45 3.48 1.01; C 2.27 7.74 2.08; C 4.31 0.71 1.01; C 6.27 9.40 1.28; C 7.66 6.63 0.31; C 3.04 4.88 2.48; C -0.71 1.28 2.19; C 5.90 4.71 2.03"}}, {"copies": 15, "per_nm²": 14.9, "mean_of_all_copies_eV": {"rev-vdW-DF2": -0.97, "r²SCAN+rVV10": -0.82, "optB88-vdW": -0.9, "RPBE": -0.23}, "in_rev-vdW-DF2": {"copies_by_their_bonds": {"C to 1 Si": 6, "C to 2 Mo and 1 Si; H to 1 Mo (×2)": 3, "C to 1 Mo": 3, "C to 1 Mo and 1 Si; H to 1 Mo": 2, "C to 1 Si; H to 1 Mo": 1}, "bonds_to_the_slab_Å": {"C–Mo": "2.30 to 2.56", "C–Si": "1.88 to 2.05", "H–Mo": "1.84 to 2.06"}, "to_the_nearest_other_copy_Å": "2.61 to 2.95", "mean_bader_charge_e": -0.61, "work_function_eV": 3.44, "largest_move_of_a_slab_atom_Å": 1.0, "the_last_copy_is_bonded": "C to 1 Mo", "the_last_copy's_wavenumbers_cm-1": "269 376 449 525 739 766 1209 1438 1486 2995 3170 3256", "structure_Å": "C 6.27 8.31 0.29; C 6.46 1.52 1.26; C 1.03 9.86 2.60; C 3.42 1.62 0.35; C 4.78 6.53 2.56; C 1.66 7.05 2.09; C 8.73 0.38 2.14; C 5.21 3.64 2.11; C 2.82 4.75 1.13; C 0.87 2.35 1.32; C 9.23 8.07 1.15; C 7.34 5.66 1.38; C -0.16 5.03 0.30; C 8.47 3.32 2.67; C 3.72 9.03 1.34"}}], "denser_layers": "The search stopped once further copies bound over 3.5 eV more weakly than a lone one on PET-MAD. Beyond 11 in the cell further copies are unbound against CH3(g) in every method, so those rows are forced packings. A real layer may saturate well before that, or take up more by rebuilding the face further.", "lower_structures": ["In rev-vdW-DF2, with 14 in the cell, a start in which one of the slab's atoms left its site ended 7.86 eV a cell lower, so that layer is at best metastable."], "whether_the_methods_agree_on_further_copies": {"margin_eV": 0.05, "on_each_member's_sign": {"agree": 7, "disagree": 1}, "on_each_pair's_order": {"agree": 25, "disagree": 0, "too_close_to_tell": 3}}, "doubts": ["Some of these results are doubtful; see the notes after them."], "notes_on_the_results": {"doubts": ["With 14, 15 in the cell, atoms of the slab move by up to 1.2 Å, which the listed structures don't show. So those energies include a lifting of atoms or a rebuilding of the face, which wasn't searched for itself. They can lie several eV a cell above the lowest, so no further copy's energy is listed between such a row and the next."]}, "run_times": ["a search for a fragment's layers with the learned potential PET-MAD (118 atoms): 4,925 s on 16 vCPUs (AMD EPYC).", "anneals by molecular dynamics, and relaxations with a learned potential, and not DFT, 10 runs (58 to 114 atoms): 89 to 147 s each on one shared H100.", "relaxations with a learned potential, and not DFT, 10 runs (58 to 114 atoms): 1 to 3 s each on one shared H100.", "rev-vdW-DF2 relaxation of a slab in our DFT code, 41 runs (54 to 114 atoms): 20 to 628 s each on 16 vCPUs (AMD EPYC, Intel Xeon).", "rev-vdW-DF2 single point on a slab in our DFT code, with a search for lower electronic states, 12 runs (54 to 114 atoms): 14 to 467 s each on 16 vCPUs (AMD EPYC, Intel Xeon).", "r²SCAN+rVV10 single point on a slab in our DFT code, with a search for lower electronic states, 11 runs (54 to 114 atoms): 69 to 366 s each on 16 vCPUs (AMD EPYC, Intel Xeon).", "optB88-vdW single point on a slab in our DFT code, with a search for lower electronic states, 11 runs (54 to 114 atoms): 19 to 187 s each on 16 vCPUs (AMD EPYC, Intel Xeon).", "RPBE single point on a slab in our DFT code, with a search for lower electronic states, 11 runs (54 to 114 atoms): 16 to 249 s each on 16 vCPUs (AMD EPYC, Intel Xeon).", "rev-vdW-DF2 force constants of an adsorbate by finite differences in our DFT code, 10 runs (58 to 114 atoms): 171 to 1,231 s each on 16 vCPUs (AMD EPYC, Intel Xeon)."]}